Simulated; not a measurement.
{"formula": "CdGa4P4S", "space_group": "R3m", "property": "piezoelectric response", "method": {"name": "r²SCAN, from the Berry phases and stresses of strained cells, the Born charges and the vibrations at Γ, at 0 K", "program": "dft", "known_error": "In our tests of r²SCAN on three crystals like wurtzite, d₃₃ was 2 to 20% from the measured one, and a soft crystal's coefficients, or those whose electrons' and atoms' parts largely cancel, can be much further off."}, "notes": ["The coefficients are the independent ones of one domain, in Voigt's notation, with x along a and y in the plane of a and b. e is for a held strain, and d for a free crystal.", "The remaining notes are on the crystal's structure and ground state.", "The gap in r²SCAN is typically 20 to 30% too narrow, by our tests."], "caution": "Some of these results are doubtful; see the notes after them.", "structure": {"cell": {"a": 3.885, "c": 48.454}, "sites": [["Cd", "3a", 0, 0, 0], ["Ga", "3a", 0, 0, 0.1969], ["Ga", "3a", 0, 0, 0.4007], ["Ga", "3a", 0, 0, 0.5947], ["Ga", "3a", 0, 0, 0.7988], ["P", "3a", 0, 0, 0.0516], ["P", "3a", 0, 0, 0.2459], ["P", "3a", 0, 0, 0.4497], ["P", "3a", 0, 0, 0.8478], ["S", "3a", 0, 0, 0.6421]], "relaxed_in": "r²SCAN", "starting_structure": "a calculated one, made by putting other elements into a structure from the Materials Project or the Crystallography Open Database and relaxing it with the learned potential PET-OMat"}, "values": {"largest_longitudinal_e_C_per_m2": 0.04, "largest_longitudinal_d_pC_per_N": 0.6, "largest_shear_d_pC_per_N": 1.2, "size_of_hydrostatic_d_pC_per_N": 0.0, "largest_longitudinal_g_mV_m_per_N": 6.0, "largest_thickness_coupling_k2_percent": 0.0, "largest_shear_thickness_coupling_k2_percent": 0.0, "largest_clamped_film_e31f_C_per_m2": 0.06, "largest_harvesting_figure_GPa": 0.0, "e_C_per_m2": {"e15": -0.02, "e22": 0.04, "e31": 0.0, "e33": 0.0}, "d_pC_per_N": {"d15": -0.7, "d22": 0.5, "d31": 0.0, "d33": 0.0}, "elastic_constants_GPa": {"C11": 151, "C12": 47.3, "C13": 41.2, "C33": 173, "C44": 38.3, "C14": -12.4}}, "ground_state": {"method": "r²SCAN", "program": "dft", "energy_above_hull_meV_per_atom": 21, "magnetic_order": "none"}, "notes_on_the_results": {"notes": ["The longitudinal e is largest in size along (x, y, z) = (0.00, −0.97, 0.25), at −0.04 C/m². Of that, −0.24 comes from the electrons with the atoms held, and +0.20 from the atoms' shifts.", "A plate's most nearly longitudinal thickness vibration has a coupling k² of under 0.1%, however the plate is cut. A shear thickness vibration's k² is under 0.1% in any cut.", "In a film that its substrate holds in the plane, the transverse coefficient e₃₁,f, which is the charge on its faces for a stretch in the plane, is up to 0.06 C/m² in size, with the film's normal along (x, y, z) = (0.00, −1.00, 0.05). With that normal, e₃₁,f is +0.06 C/m² for a stretch along (x, y, z) = (1.00, 0.00, 0.00), against +0.02 for one across that. Of the +0.06, +0.61 comes from the electrons with the atoms held, and −0.55 from the atoms' shifts. The harvesting figure e₃₁,f²/ε is under 0.1 GPa.", "In size, the largest longitudinal d is 0.6 pC/N, along (x, y, z) = (0.00, −0.93, 0.36). The largest voltage coefficient g of a plate with electrodes on its faces, which is d over the free crystal's permittivity, both along its normal, is 6.0 mV m/N, along (x, y, z) = (0.00, −0.94, 0.35). The largest shear coefficient of any cut is 1.2 pC/N in size, with the field along a, and the shear in a plane that contains the field. The hydrostatic coefficient, which is the polarisation that an equal pressure on all sides gives, is 0.0 pC/N in size. For a field along the polar axis, in whichever sense gives the larger result, the least of the three principal strain coefficients is 0.0 pC/N. That is no further from zero than its error of 0.8 pC/N, so its sign isn't settled.", "No total e here reaches 0.1 C/m², and two programs' values can differ by 0.02 C/m², so e and the figures that follow from it are rough."]}, "run_times": {"this_property": ["r²SCAN DFPT Γ-point phonons, permittivity and Born charges with their ground state (10 atoms, 100 k-points, 675-point k-mesh for the density and further k-points of its own for the field's response): 76 s on 16 vCPUs (Intel Xeon).", "r²SCAN single point with Berry-phase polarisation, 5 runs (10 atoms, 9×9×9 k-mesh): 28 to 53 s each on 16 vCPUs (AMD EPYC), summing to 3.7 min.", "Together these used 80 vCPU-minutes."]}}